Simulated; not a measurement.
{"formula": "NaMnPaSe4", "space_group": "Imma", "property": "relaxed structure and formation energy", "method": {"name": "r²SCAN+rVV10", "program": "dft", "known_error": "On compounds of Pa to Cm in our tests, with or without rVV10, it missed over 50 measured formation enthalpies by 0.07 to 0.08 eV per atom and 147 volumes by 2.2% on average. Its competing phases and elements may have used any of our builds. Put on one zero, their energies agreed within 0.13 meV per atom in nine of ten, but about one magnetic run in fifty ended in another state."}, "notes": ["A learned potential took the relaxation's first steps, and DFT finished it. No distortion of lower symmetry was looked for, except any that an order of spins or orbitals brings, so the crystal may be unstable against one.", "The values with spin–orbit coupling rest on a further run, with no atom moved and the spins started along c. All the others leave it out. With Pa to Cm we haven't tested the coupling's effect on the formation energy against measurement, and it can differ much between functionals and between programs.", "The hull is built from a list of measured and predicted phases of these elements, in the same method. Most of those were relaxed by a learned potential and then loosely by DFT, which in a few left the potential's cell as it was.", "In our tests the cohesive energies of 22 transition metals missed by 0.4 eV per atom on average, and a compound carries its elements' errors in proportion.", "In our tests the cohesive energies of Th to Cm missed by up to 1 eV per atom.", "A label such as Se1 counts that element's sites, in the structure's order.", "Our list of phases has no other structure of this formula, so none was compared.", "Few compounds of Pa have been made, so a missing competing phase is likelier than usual.", "Protactinium has no stable isotope, so this crystal is radioactive.", "Its gap is called direct or indirect in the zone of the magnetic cell, which is twice as large as the crystal's primitive cell and folds its bands.", "Without a U, the gap in r²SCAN+rVV10 of a compound with moments on an open d shell can be several times too narrow.", "With spin–orbit coupling a gap in r²SCAN+rVV10 is usually too narrow, so it needn't be nearer the real one than the gap without.", "r²SCAN+rVV10 can choose the wrong magnetic order, or give one to a crystal that really has none."], "caution": "Some of these results are doubtful; see the notes after them.", "structure": {"cell": {"a": 8.16, "b": 8.861, "c": 10.106}, "sites": [["Na", "4e", 0, 0.25, 0.6801], ["Mn", "4c", 0.25, 0.25, 0.25], ["Pa", "4a", 0, 0, 0], ["Se", "8h", 0, 0.0539, 0.2646], ["Se", "8i", 0.2156, 0.25, 0.9796]], "relaxed_in": "r²SCAN+rVV10", "before_relaxation": {"source": "a calculated one from the Alexandria database", "space_group": "Imma", "cell": {"a": 8.133, "b": 8.821, "c": 10.722}, "sites": [["Na", "4e", 0, 0.25, 0.673], ["Mn", "4c", 0.25, 0.25, 0.25], ["Pa", "4a", 0, 0, 0], ["Se", "8h", 0, 0.0534, 0.2533], ["Se", "8i", 0.2195, 0.25, 0.9894]]}}, "values": {"formation_energy_eV_per_atom": -1.297, "energy_above_hull_meV_per_atom": 50, "cohesive_energy_eV_per_atom": 4.48, "band_gap_eV": 1.02, "gap_is_direct": true, "least_direct_gap_eV": 1.02, "density_g_per_cm3": 5.68, "volume_Å3_per_atom": 26.09, "magnetic_order": "antiferromagnetic", "kind_of_order_is_decided_in_this_method": true, "net_moment_μB_per_formula_unit": 0.0, "formation_energy_with_spin_orbit_eV_per_atom": -1.306, "band_gap_with_spin_orbit_eV": 0.78, "dimensions_of_bonding": 3, "is_polar": false, "nearest_neighbours_Å": {"Mn–Se": 2.68, "Pa–Se": 2.72, "Na–Se": 2.75}, "neighbours": {"Na": "6 Se (2 at 2.75, 2 at 2.83 and 2 at 3.50 Å) [NaSe₆ octahedron, uneven bonds, angles 60 to 110°]", "Mn": "6 Se (4 at 2.68 and 2 at 2.75 Å) [MnSe₆ octahedron, angles 81 to 99°]", "Pa": "6 Se (2 at 2.72 and 4 at 2.84 Å) [PaSe₆ octahedron, angles 77 to 103°]", "Se1": "2 Mn at 2.68 Å, 1 Pa at 2.72 Å and 1 Na at 2.75 Å", "Se2": "1 Mn at 2.75 Å, 2 Na at 2.83 and 3.50 Å and 2 Pa at 2.84 Å"}, "shortest_distances_of_other_pairs_Å": {"Na–Pa": 3.92, "Mn–Pa": 3.93}, "lowest_mixture_of_other_formulas": [{"formula": "Na3PaSe4", "space_group": "P2/c", "share_of_atoms": 0.381, "formation_energy_eV_per_atom": -1.528, "structure_is_by_analogy": true}, {"formula": "Pa2Se5", "space_group": "C2/c", "share_of_atoms": 0.333, "formation_energy_eV_per_atom": -1.496, "structure_is_from": "Alexandria"}, {"formula": "MnSe", "space_group": "P6_3/mmc", "share_of_atoms": 0.286, "formation_energy_eV_per_atom": -0.93, "structure_is_from": "the Materials Project"}], "energy_above_that_mixture_meV_per_atom": 50}, "notes_on_the_results": {"notes": ["Through its 6 Se, Na shares faces with 2 Pa, edges with 2 Na, and corners with 8 Mn and 4 Pa. Through its 6 Se, Mn shares edges with 2 Mn and 4 Pa, and corners with 8 Na. Through its 6 Se, Pa shares faces with 2 Na, edges with 4 Mn and 2 Pa, and corners with 4 Na.", "The formation energy is relative to bcc Na, antiferromagnetic δ-Mn (lower in r²SCAN+rVV10 than its usual form), tetragonal Pa and trigonal Se.", "Its band edges weren't searched for again with spin–orbit coupling, so its gap with that may be too wide."]}, "run_times": {"relaxation_and_ground_state": ["The learned potential PET-OMat, first guess at the structure, which DFT may not use (14 atoms): 7 s on 4 vCPUs (AMD EPYC).", "r²SCAN+rVV10 single point, 3 runs (14 atoms, spin-polarised): from 29 s (32 k-points, light settings) to 51 s (3×3×3 k-mesh) on 4 vCPUs (Intel Xeon), summing to 1.9 min.", "r²SCAN+rVV10 single point, 8 runs (spin-polarised): from 9 s (28 atoms, 16 k-points, light settings) to 65 s (28 atoms, 54 k-points) on 16 vCPUs, summing to 3.9 min.", "r²SCAN+rVV10 relaxation, 2 runs (spin-polarised): 33 s (14 atoms, 4×4×4 k-mesh, 8 steps) and 94 s (28 atoms, 36 k-points, 7 steps) on 16 vCPUs (Intel Xeon).", "r²SCAN+rVV10 single point with band energies, 3 runs (28 atoms, spin-polarised): from 66 s (8 k-points, bands at 14 k-points) to 1.9 min (54 k-points, bands at 16 k-points) on 16 vCPUs (Intel Xeon), summing to 4.8 min.", "r²SCAN+rVV10+SOC single point with band energies (28 atoms, 8 k-points, bands at 14 k-points): 1.7 min on 16 vCPUs (Intel Xeon).", "Together these used 3.5 vCPU-hours."]}}